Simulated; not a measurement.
{"subject": "Segregation of P to the coincidence interface of Cu(111) with Ti-terminated TiN(111)", "series": ["Guests at the coincidence interface of Cu(111) with Ti-terminated TiN(111), in which the guest changes", "P at the interfaces of Cu (fcc), in which the other material or the faces that meet changes"], "method": "Plane-wave PAW r²SCAN in our DFT code, at a cutoff of 510 eV, with no spin–orbit coupling, zero-point energy or entropy. The periodic cell has 147 sites and one guest for every 0.66 nm² of the interface, 8.8 Å from its images. Its size is fixed, and its second interface, whose atoms are held, is 14.7 Å away across the Cu. The learned potential PET-MAD proposed forms at the interface from 47 starts. r²SCAN relaxed 7 of those forms, mostly the likeliest to be lowest. The perfect crystal, in a cell of 108 sites, was searched likewise. The starts had the guest both on sites and in holes, and an atom that it replaces goes to the perfect crystal. A guest beside a vacancy wasn't tried, and a large one may lie lower there. Nor was it tried on the sites of the TiN or inside that, where it may lie lower. Relaxations ran to 0.015 eV/Å, looser than the program's default, on 6 k-points with a Gaussian smearing of 0.25 eV. Each energy is a single point on 35 k-points, at a smearing of 0.15 eV, with a search for lower electronic states, extrapolated to no smearing. In those the program solves a few k-points and interpolates to the rest, which isn't its default, and the search's trials take a coarser mesh. The other cells' meshes are about as dense. The other methods are such single points on r²SCAN's lowest structures, scaled to their own volume of Cu: PBEsol (480 eV, lengths × 0.9964) and RPBE (480 eV, lengths × 1.0269). Neighbours are an element's atoms up to 1.25 times as far as its nearest. A Bader charge is left out where the program warned that the basins are ill-defined. A segregation energy is a form's energy less that of the guest's lowest form in the perfect crystal, so a negative one means that the interface binds it. Whether the guest would dissolve or precipitate isn't tested.", "known_errors": "In our tests on 6 cases at interfaces, twice the area moved the lowest segregation energy by 0.04 eV on average (8% of the mean size, and at most 0.11 eV), and the change in the work of separation by 0.07 eV on average (8% of the mean size, and at most 0.18 eV). Harder searches on other potentials found a form over 0.05 eV lower, in the bulk or at the interface, in none of 20 random cases, and on the faces in 4 of 20. None of those tests had a compound wire or SiO2. ", "lab_check": "Too few measurements could be compared to pass or fail our segregation energies at interfaces. Against the only one, a loosely measured enthalpy at Al's interface with Al₂O₃, r²SCAN bound the guest too weakly, by 57% of the measured size.", "clean_interface": {"method": "r²SCAN", "surface_cells_of_wire_and_partner": [4, 3], "angle_between_their_shortest_lattice_vectors_deg": 30.0, "wire_strain_percent": 0, "partner_principal_strains_percent": [-2.4, -2.4], "wire_thickness_A": 14.7, "partner_thickness_A": 9.6, "wire_atoms_in_a_full_layer": 12, "wire_atoms_added_at_the_interface": 0, "wires_outer_layers": [{"atoms": 12, "spacing_from_the_partners_first_layer_A": 2.27}], "pairs_across_the_interface": {"Cu-N": {"shortest_A": 3.52}, "Cu-Ti": {"shortest_A": 2.5, "within_3.5_A": {"pairs_per_nm2": 54.2, "mean_A": 2.87}}}, "work_of_separation_J_m2": 3.65, "work_of_parting_one_layer_within_the_wire_J_m2": 3.0, "found_by": "learned potentials' searches over translations and the number of the wire's atoms, with the lowest forms relaxed in r²SCAN. The orientation and termination were chosen, and the interface was kept sharp."}, "in_the_perfect_crystal": [{"form": "in place of Cu", "r²SCAN": {"site_without_the_guest": {"neighbours": "12 Cu at a mean 2.53 Å", "Voronoi_volume_A3": 11.4}, "guest_to_neighbours_A": {"Cu": [2.53, 2.53, 2.53, 2.53, 2.53, 2.53, 2.53, 2.53, 2.53, 2.53, 2.53, 2.53]}, "guest_Voronoi_volume_A3": 11.4, "largest_move_of_the_host_A": 0.03, "guest_Bader_charge_e": -0.57}}], "at_the_interface": [{"form": "in place of Cu, 1.1 Å from the plane", "such_places_per_nm2": 4.52, "r²SCAN": {"site_without_the_guest": {"neighbours": "9 Cu at a mean 2.55 Å and 3 Ti at a mean 2.75 Å", "Voronoi_volume_A3": 12.3}, "guest_to_neighbours_A": {"Cu": [2.33, 2.33, 2.33, 2.71, 2.71, 2.71, 2.74, 2.74, 2.75], "Ti": [2.61, 2.61, 2.62]}, "guest_Voronoi_volume_A3": 12.0, "largest_move_of_the_host_A": 0.1, "guest_Bader_charge_e": -1.02, "segregation_energy_eV": -0.92}}, {"form": "in place of Cu, 1.2 Å from the plane (the roomiest site)", "such_places_per_nm2": 13.55, "r²SCAN": {"site_without_the_guest": {"neighbours": "9 Cu at a mean 2.54 Å and 2 Ti at a mean 2.81 Å", "Voronoi_volume_A3": 12.5}, "guest_off_that_site_A": 0.41, "guest_to_neighbours_A": {"Cu": [2.27, 2.49, 2.49, 2.49, 2.55, 2.59, 2.74], "Ti": [2.46, 2.78, 2.78]}, "guest_Voronoi_volume_A3": 12.3, "largest_move_of_the_host_A": 0.35, "segregation_energy_eV": -0.7}}, {"form": "interstitial, 0.7 Å from the plane", "such_places_per_nm2": 4.52, "r²SCAN": {"nearest_site_of_the_clean_cell_A": 1.51, "guest_to_neighbours_A": {"Cu": [2.23, 2.24, 2.24, 2.34, 2.64, 2.64, 2.66], "Ti": [2.53, 2.54, 2.54]}, "guest_Voronoi_volume_A3": 11.0, "largest_move_of_the_host_A": 0.78, "guest_Bader_charge_e": -0.98, "segregation_energy_eV": -0.55}}, {"form": "near a site of Cu, whose atom it has pushed into a hole, 0.8 Å from the plane", "such_places_per_nm2": 13.55, "r²SCAN": {"site_without_the_guest": {"neighbours": "9 Cu at a mean 2.54 Å and 2 Ti at a mean 2.81 Å", "Voronoi_volume_A3": 12.5}, "guest_off_that_site_A": 0.74, "guest_to_neighbours_A": {"Cu": [2.26, 2.27, 2.35, 2.35, 2.38, 2.49], "Ti": [2.5, 2.54, 2.72]}, "guest_Voronoi_volume_A3": 11.2, "largest_move_of_the_host_but_for_the_pushed_atom_A": 0.9, "guest_Bader_charge_e": -0.93, "segregation_energy_eV": -0.3}}, {"form": "interstitial, 0.8 Å from the plane", "such_places_per_nm2": 4.52, "r²SCAN": {"nearest_site_of_the_clean_cell_A": 1.51, "guest_to_neighbours_A": {"Cu": [2.18, 2.19, 2.19, 2.69, 2.69, 2.71], "Ti": [2.58, 2.58, 2.58]}, "guest_Voronoi_volume_A3": 11.3, "largest_move_of_the_host_A": 0.73, "guest_Bader_charge_e": -0.94, "segregation_energy_eV": -0.27}}, {"form": "in place of Cu, 3.2 Å from the plane (the tightest site)", "such_places_per_nm2": 4.52, "r²SCAN": {"site_without_the_guest": {"neighbours": "12 Cu at a mean 2.53 Å", "Voronoi_volume_A3": 11.4}, "guest_to_neighbours_A": {"Cu": [2.47, 2.47, 2.47, 2.52, 2.52, 2.52, 2.54, 2.55, 2.55, 2.57, 2.58, 2.58]}, "guest_Voronoi_volume_A3": 11.4, "largest_move_of_the_host_A": 0.04, "guest_Bader_charge_e": -0.58, "segregation_energy_eV": -0.07}}], "lowest_form": {"segregation_energy_eV": {"r²SCAN": -0.92, "PBEsol": -0.88, "RPBE": -0.86}, "agreement": "The methods agree on the sign. In r²SCAN, PBEsol and RPBE the interface binds the guest. They span 0.06 eV, or 7% of the largest.", "second_code": "On the same structures and the relaxations' k-points, VASP's r²SCAN differs from our DFT code's by +0.006 eV, or 0.7% of the value."}, "cohesion": {"method": "The cell is parted between its two materials by 13 Å of vacuum, with a dipole correction, and relaxed. The change in the work of separation is the guest's energy on the faces less that in its lowest form at the interface (Rice and Wang's measure), so a positive one strengthens it and a negative one embrittles it. This is ideal brittle parting, with no plasticity, and it matters only as far as the guest gathers there. r²SCAN relaxed 4 of the potential's forms on the faces. The two materials stay joined at the cell's second interface.", "lab_check": "This sort missed its lab check, of the sign of a guest's effect on adhesion. With the guest in the lowest form that counted on either face, r²SCAN (in some cases r²SCAN+rVV10) had the right sign in 12 of 13 cases where it lowers a measured adhesion, and in 6 of 11 where it raises one (3 of 11 before we found values on oxides' faces unsound, and stopped counting them). With the guest kept on the wire's face those were 9 of 13 and 9 of 11. Most of the measurements are loose, and a bare face can be far more reactive than a real one.", "doubts": ["Some of these results are doubtful; see the notes after them."], "with_the_guest_on_the_face_of_the_wire": {"form": "in place of Cu, in the outermost plane of the face of Cu", "r²SCAN": {"site_without_the_guest": {"neighbours": "9 Cu at a mean 2.52 Å"}, "guest_to_neighbours_A": {"Cu": [2.5, 2.5, 2.5, 2.51, 2.51, 2.51, 2.52, 2.52, 2.52]}, "largest_move_of_the_host_A": 0.05, "guest_Bader_charge_e": -0.61, "change_in_work_function_eV": -0.1, "segregation_energy_eV": -1.01}, "change_in_work_of_separation_eV_per_guest": {"r²SCAN": -0.09, "PBEsol": -0.01, "RPBE": 0.07}, "at_this_coverage": {"r²SCAN": {"J_m2": -0.02, "percent_of_the_clean_work": -0.6}}, "agreement": "The methods disagree on the sign. In r²SCAN it lowers the work of this parting, which isn't the easiest. In RPBE it raises the work of this parting, which isn't the easiest. In PBEsol the value is within 0.05 eV of zero. They span 0.16 eV, or 178% of the largest."}, "with_the_guest_on_the_face_of_the_other_material": {"form": "added, 1.8 Å beyond the outermost plane of the face of TiN", "r²SCAN": {"guest_to_neighbours_A": {"Ti": [2.43, 2.43, 2.45]}, "largest_move_of_the_host_A": 0.03, "guest_Bader_charge_e": -1.34, "change_in_work_function_eV": 0.28, "segregation_energy_eV": -2.12}, "change_in_work_of_separation_eV_per_guest": {"r²SCAN": -1.2, "PBEsol": -1.05, "RPBE": -1.33}, "at_this_coverage": {"r²SCAN": {"J_m2": -0.29, "percent_of_the_clean_work": -7.9}}, "agreement": "The methods agree on the sign. In r²SCAN, PBEsol and RPBE it lowers the work of separation of the interface. They span 0.28 eV, or 21% of the largest."}, "notes_on_the_results": {"doubts": ["In r²SCAN, PBEsol and RPBE, on the faces, the cell without the guest is magnetic, and the guest can change its moments.", "The clean Cu parts more easily within itself, so this isn't where the joint would break, and its own atoms may also gain by staying on the other face."]}}, "structure": {"about": "The lowest form at the interface, relaxed in r²SCAN, in Å, from the guest outwards. The interface is normal to z.", "cell": [[7.585, 4.379, 0.0], [-7.585, 4.379, 0.0], [0.0, 0.0, 24.258]], "atoms": "P 0.00 0.00 0.00; Cu -2.31 0.00 -0.23; Cu 1.16 -2.00 -0.23; Cu 1.16 2.01 -0.24; Ti 1.64 0.00 2.03; Ti -0.83 1.42 2.03; Ti -0.83 -1.43 2.03; Cu -1.35 -2.33 -0.26; Cu 2.70 0.00 -0.25; Cu -1.34 2.35 -0.26; Cu -0.04 -1.45 -2.33; Cu -1.23 0.77 -2.33; Cu 1.28 0.69 -2.33; N 0.84 1.46 3.19; N 0.84 -1.47 3.19; N -1.70 0.00 3.19; Cu -2.54 -1.47 -2.34; Cu 2.55 -1.47 -2.34; Cu 0.00 2.94 -2.34; Ti 1.70 2.96 2.05; Ti 1.70 -2.96 2.05; Ti -3.42 -0.01 2.05; Cu -3.86 -2.05 -0.25; Cu -3.87 2.06 -0.26; Ti -0.01 0.00 4.43; Cu 1.30 -3.60 -2.31; Cu -3.77 0.68 -2.31; Cu 2.47 2.93 -2.31; Cu 3.82 0.76 -2.32; Cu -1.27 -0.72 -4.38; Cu 1.26 -0.73 -4.38; Cu 0.01 1.46 -4.38; N 3.36 0.00 3.19; N -1.69 2.91 3.19; N -1.69 -2.92 3.19; Ti 4.22 -1.44 2.03; Ti 4.22 1.43 2.03; Cu -5.06 0.00 -0.15; Cu 5.06 0.00 -0.17; Cu 0.00 -2.92 -4.38; Cu -2.53 1.46 -4.38; Cu 2.53 1.46 -4.38; Ti 2.52 1.46 4.41; Ti 2.52 -1.46 4.41; Ti -0.01 2.92 4.41; Ti -0.01 -2.92 4.41; Ti -2.54 1.46 4.41; Ti -2.54 -1.46 4.41; N -4.21 1.47 3.19; N -4.22 -1.47 3.19; Cu 5.03 -1.45 -2.32; Cu -2.52 -2.92 -4.39; Cu 3.79 -0.72 -4.39; Cu -3.80 -0.74 -4.39; N 1.68 0.00 5.68; N -0.85 1.46 5.68; N -0.85 -1.46 5.68; Cu 0.00 0.00 -6.45; N 1.68 2.92 5.69; N 1.68 -2.92 5.69; N -3.38 0.00 5.69; Ti 5.05 0.00 4.41; Ti -5.06 0.00 4.43; Cu 6.33 0.70 -2.32; Cu -5.04 1.46 -4.39; Cu 1.26 -2.19 -6.44; Cu 2.52 0.00 -6.45; Cu 1.26 2.19 -6.44; Cu -2.53 0.00 -6.44; Cu -1.26 -2.19 -6.45; Cu -1.27 2.19 -6.45; Ti 6.71 0.00 2.03; Ti 0.84 1.46 6.96; Ti 0.84 -1.46 6.96; Ti -1.70 0.00 6.96; N 4.21 1.46 5.68; N 4.21 -1.46 5.68; Cu -7.43 0.00 -0.25; N -6.76 0.00 3.20; Ti 3.36 0.00 6.95; Cu 6.32 -0.73 -4.39; Ti -1.69 -2.91 6.96; Cu -6.32 -0.71 -4.39; Ti -1.69 2.91 6.96; Cu 3.79 2.19 -6.45; Cu 3.79 -2.19 -6.45; N -0.01 0.00 8.15; Cu 5.05 0.00 -6.45; Cu -5.06 0.00 -6.46; Ti -4.22 1.46 6.96; Ti -4.22 -1.46 6.96; Cu 1.26 0.74 -8.51; Cu 0.00 -1.46 -8.51; Cu -1.27 0.73 -8.51; N 2.52 -1.46 8.19; N 2.52 1.46 8.19; N -0.01 2.92 8.19; N -0.01 -2.92 8.19; N -2.54 -1.46 8.19; N -2.54 1.46 8.19; N 6.73 0.00 5.68; Cu 2.52 -1.46 -8.51; Cu 0.00 2.92 -8.52; Cu -2.53 -1.46 -8.51; Cu 3.78 0.73 -8.51; Cu -1.27 -3.64 -8.51; Cu 1.25 -3.65 -8.51; Cu 2.53 2.92 -8.51; Cu -3.80 0.74 -8.51; Ti 1.64 0.00 9.34; Ti -0.84 -1.43 9.34; Ti -0.84 1.43 9.34; N 5.05 0.00 8.15; N -5.07 0.00 8.15; Ti -6.76 0.00 6.96; Ti 1.69 -2.95 9.34; Ti 1.69 2.95 9.34; Ti -3.41 0.00 9.34; Cu 7.58 0.00 -6.45; Cu 5.06 -1.46 -8.51; Ti 4.22 -1.43 9.34; Ti 4.22 1.43 9.34; Cu 1.27 -0.70 -10.57; Cu -0.04 1.45 -10.57; Cu -1.25 -0.75 -10.58; Cu 2.52 1.46 -10.57; Cu -0.01 -2.92 -10.57; Cu -2.53 1.46 -10.57; Cu 2.49 -2.93 -10.57; Cu 1.28 3.63 -10.57; Cu -3.79 -0.70 -10.57; Cu 3.81 -0.75 -10.57; Ti 6.70 0.00 9.34; Cu -0.01 0.00 11.54; Cu 5.02 1.45 -10.57; Cu 1.18 -2.07 11.61; Cu 1.19 2.07 11.61; Cu -2.40 0.00 11.61; Cu 2.65 0.00 11.61; Cu -1.34 2.31 11.61; Cu -1.34 -2.31 11.61; Cu 6.32 -0.70 -10.57; Cu -3.87 2.07 11.61; Cu -3.87 -2.07 11.61; Cu 5.05 0.00 11.54; Cu -5.07 0.00 11.54; Cu -7.46 0.00 11.61"}, "run_times": ["relaxations with the learned potential PET-MAD, which propose the guest's sites, 3 runs (108 to 147 atoms): 177 to 281 s each on 16 vCPUs (AMD EPYC, Intel Xeon).", "r²SCAN relaxation in our DFT code, 17 runs (108 to 148 atoms): 95 to 5,172 s each on 8 vCPUs (AMD EPYC, Intel Xeon).", "r²SCAN single point, with a search for lower electronic states, in our DFT code, 3 runs (108 to 147 atoms): 36 to 212 s each on one H200.", "r²SCAN single point, with a search for lower electronic states, in our DFT code (108 atoms): 1,045 s on 16 vCPUs (AMD EPYC 9755).", "PBEsol stresses of the perfect crystal, for its lattice, in our DFT code (1 atoms): 4 s on 16 vCPUs (AMD EPYC).", "PBEsol single point, with a search for lower electronic states, in our DFT code (108 atoms): 512 s on 16 vCPUs (Intel Xeon).", "PBEsol single point, with a search for lower electronic states, in our DFT code, 3 runs (108 to 147 atoms): 22 to 71 s each on one H200.", "RPBE stresses of the perfect crystal, for its lattice, in our DFT code (1 atoms): 5 s on 16 vCPUs (AMD EPYC).", "RPBE single point, with a search for lower electronic states, in our DFT code (108 atoms): 506 s on 16 vCPUs (Intel Xeon).", "RPBE single point, with a search for lower electronic states, in our DFT code, 5 runs (108 to 148 atoms): 30 to 80 s each on one H100.", "r²SCAN single point, with a search for lower electronic states, in our DFT code, 9 runs (147 to 148 atoms): 53 to 186 s each on one H100.", "PBEsol single point, with a search for lower electronic states, in our DFT code, 4 runs (147 to 148 atoms): 30 to 79 s each on one H100.", "RPBE single point, with a search for lower electronic states, in our DFT code, 2 runs (147 atoms): 28 to 65 s each on one H200.", "r²SCAN relaxation in our DFT code, 6 runs (147 to 148 atoms): 26 to 95 s each on one H100."]}